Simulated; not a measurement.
{"formula": "MgMo2Si2", "space_group": "P4/mbm", "property": "electric field gradients and quadrupole couplings", "method": {"name": "r²SCAN", "program": "dft", "known_error": "In our tests on 74 crystals, 83 quadrupole couplings of various elements lay typically 10% from the measured ones, and within 25% four times in five, though small ones can be far off."}, "notes": ["The gradients are for atoms at rest. Vzz is the tensor's principal value of largest size. A coupling is the size of eQVzz/h, for the isotope's tabulated quadrupole moment Q (Stone, IAEA, INDC(NDS)-0833, 2021)."], "caution": "Some of these results are doubtful; see the notes after them.", "values": {"sites": {"Mg": {"Vzz_1e21_V_per_m2": -0.44, "asymmetry": 0.0, "Vzz_axis": "along c", "isotope": "25Mg", "quadrupole_coupling_size_MHz": 2.13, "highest_NQR_line_MHz": 0.638}, "Mo": {"Vzz_1e21_V_per_m2": -4.52, "asymmetry": 0.77, "isotope": "95Mo", "quadrupole_coupling_size_MHz": 2.41, "highest_NQR_line_MHz": 0.661}, "Si": {"Vzz_1e21_V_per_m2": -0.91, "asymmetry": 0.08}}}, "structure": {"cell": {"a": 6.605, "c": 3.324}, "sites": [["Mg", "2a", 0, 0, 0], ["Mo", "4h", 0.1668, 0.6668, 0.5], ["Si", "4g", 0.3716, 0.8716, 0]], "relaxed_in": "r²SCAN", "starting_structure": "a calculated one from the Alexandria database"}, "ground_state": {"method": "r²SCAN", "program": "dft", "energy_above_hull_meV_per_atom": 3, "magnetic_order": "none"}, "notes_on_the_results": {"notes": ["At Mo and Si, a coarser mesh of k-points may change the gradient by up to a quarter, or by 0.04 × 10²¹ V/m² where it is small.", "The remaining notes are on the crystal's structure and ground state.", "The ground state's bands, in r²SCAN, touch or overlap only slightly, and that functional can close a real gap."]}, "run_times": {"this_property": ["r²SCAN single point with electric field gradients (10 atoms, 2,754 k-points): 12 s on 16 vCPUs (AMD EPYC).", "r²SCAN single point with electric field gradients (10 atoms, 1,274 k-points): 20 s on 4 vCPUs (AMD EPYC).", "Together these used 4.5 vCPU-minutes."]}}